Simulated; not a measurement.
{"material": "A free film of polar orthorhombic (Pca2₁) Hf0.5Zr0.5O2 with (100) faces, 6 layers of cations thick, in a 1×2 cell, at its crystal's own lattice, bare, doped with 1 × (2 Sc for Hf and 1 O vacancy) in the cell", "series": ["A free film of polar orthorhombic (Pca2₁) Hf0.5Zr0.5O2 with (100) faces, 6 layers of cations thick, in a 1×2 cell, at its crystal's own lattice, bare, doped with 1 × (a dopant's neutral group) in the cell. What changes is the dopant.", "A free film of Hf0.5Zr0.5O2, 6 layers of cations thick, with 4 in each, at its crystal's own lattice, doped with 1 × (2 Sc for Hf and 1 O vacancy) in the cell. What changes is the phase and its face.", "A free film of a compound in the phase polar orthorhombic (Pca2₁) with (100) faces, 6 layers of cations thick, in a 1×2 cell, at its crystal's own lattice, bare, doped with 1 × (2 Sc for the host's cation and 1 O vacancy) in the cell. What changes is the compound."], "method": "Plane-wave PAW DFT in VASP 6.6.1, with static nuclei and a 600 eV cutoff, on a neutral periodic film of Zr12Hf10Sc2O47 with 14 Å of vacuum and a dipole correction. It was cut from the crystal's r²SCAN+rVV10 structure (indexed on a cell of 5.248, 5.039 and 5.061 Å at 90.0°, 90.2° and 90.0°), with a face of 5.039 × 10.123 Å at 90.0°. Hf and Zr fill alternate planes, which cross the film. Energies are on a 2×1 k-mesh that is shifted off Γ. Levels are on a 2×1 one with Γ, which can miss a band's edge, and so are HSE06's energies, as differences from r²SCAN+rVV10's. One-shot HSE06 is HSE06's energy and levels on r²SCAN+rVV10's orbitals, without self-consistency. There is no vibrational energy, substrate or electrode. The cell has 24 cation sites, 4 in each layer, so the dopants aren't dilute. At each depth the learned potential PET-MAD, with an electrostatic term of ours, searched their sites and surroundings, from the undoped film's r²SCAN+rVV10 structure. The dopants stay in the named layers of cations, or for an anion beside them, and anything that only balances their charge may lie about a layer further. The middle is only 2 layers under a face's, so it isn't the bulk. It is both central layers, which dopants may share, so the sign of the vacuum's step there can depend on which the search took. A dopant may also take a Zr's place, and that Zr then takes a nearby Hf's in its layer. r²SCAN+rVV10 relaxed the lowest few, with every atom free and steps from PET-MAD, and the other functionals' values are single points on the lowest that keeps the phase, or failing that the lowest. For the solution energy the undoped film takes up 2 cations of bixbyite Sc2O3 and gives off 2 cations of monoclinic HfO2. By our own mark, a doped film keeps its phase if the bonds of the half of its cations that lie furthest from the dopants are, as vectors, within 0.16 Å of the undoped film's on average.", "known_errors": ["r²SCAN+rVV10's segregation energies, against 4 estimated from annealed surfaces (Y in ZrO2 and Al2O3, Ca in MgO and Mg in Al2O3): 143% off on average (our mark is 50%), and 3 are too large in size; 4 of 4 have the right sign. This missed our marks. Their trends across dopants, and the solution energies, are unchecked.", "The crystals' ionisation energies in HSE06, one-shot or self-consistent, against 9 from photoemission on oxides and GaN: 7% off on average (our mark is 10%), and 3 are too large in size; the changes between them are 71% off (mark 50%), and 24 of 27 go the right way. This missed our marks.", "A search with twice the effort, from another seed, found a lower form, by over 0.05 eV a cell, in 3 of 35 of the dopants' depths that keep their phase. The largest gain was 1.05 eV a cell, or 70% of their mean solution energy.", "In PBEsol, Quantum ESPRESSO's energies for each area differ from VASP's by 1.1% on average, in 82 of our bare films.", "On average over the 306 of our bare Hf0.5Zr0.5O2 films that had both, one-shot HSE06 differs from self-consistent HSE06 by 0.2% in the energy for each area, +0.05 eV (+0.6%) in the ionisation energy and +0.13 eV (+2.4%) in the gap.", "A dopant's own empty level may be further off. One-shot gaps are wider than self-consistent ones by 10% in TiO2, 32% in CeO2, and within 5% of them in our other compounds that had both.", "A doped film often has several nearly tied forms, and which is lowest can change the vacuum's step by 1 eV, or as much as its whole size."], "doubts": ["Some of these results are doubtful; see the notes after them."], "thickness_at_the_crystal's_density_nm": 1.57, "segregation_energy_eV_per_Sc": {"about": "The film's energy with the dopants there, over that with them in its middle.", "in the top layer": {"r²SCAN+rVV10": -0.655, "r²SCAN": -0.597, "PBEsol": -0.623, "LDA": -0.707, "one-shot HSE06": -0.58, "methods_agree_on_the_sign": "yes"}, "in the second layer": {"r²SCAN+rVV10": -0.175, "r²SCAN": -0.143, "PBEsol": -0.196, "LDA": -0.233, "one-shot HSE06": -0.181, "methods_agree_on_the_sign": "yes"}}, "about_the_edges": "Against the vacuum beside each face. The film's own edges are its last filled and first empty levels, wherever in the film they lie.", "the_undoped_film's_own_edges_eV": {"r²SCAN+rVV10": {"top": {"ionisation_energy": 7.39, "electron_affinity": 3.5}, "bottom": {"ionisation_energy": 7.58, "electron_affinity": 3.69}, "gap": 3.89}, "one-shot HSE06": {"top": {"ionisation_energy": 8.16, "electron_affinity": 3.04}, "bottom": {"ionisation_energy": 8.35, "electron_affinity": 3.23}, "gap": 5.12}}, "about_the_sites": "Coordinations are Hoppe's effective ones, with their weighted bond lengths, and charges are Bader's. A vacancy's place is the undoped film's O site that is left over when the others are paired with the doped film's anions. Those often move so that two or more sites share the vacancy, and another of them, a few Å away, could then as well have been given.", "with_the_dopants": {"in the top layer": {"search": "PET-MAD relaxed 808 starts, of which 35 left the phase, and r²SCAN+rVV10 relaxed 3. Of PET-MAD's starts, 12 came from the forms that like dopants or hosts take. The others ended +0.09 and +0.22 eV from this one.", "r²SCAN+rVV10_change_in_the_bonds_far_from_them_A": 0.01, "that_change_in_each_layer_from_the_top_A": [0.51, 0.11, 0.03, 0.01, 0.01, 0.0], "solution_energy_eV_per_Sc": {"r²SCAN+rVV10": -0.044, "r²SCAN": -0.011, "PBEsol": -0.112, "LDA": -0.202, "one-shot HSE06": -0.006, "methods_agree_on_the_sign": "too close to tell"}, "change_from_the_undoped_film_in_the_top's_vacuum_over_the_bottom's_eV": {"r²SCAN+rVV10": -0.42, "r²SCAN": -0.43, "PBEsol": -0.42, "LDA": -0.41}, "the_film's_own_edges_eV": {"r²SCAN+rVV10": {"top": {"ionisation_energy": 6.97, "electron_affinity": 2.96}, "bottom": {"ionisation_energy": 7.58, "electron_affinity": 3.58}, "gap": 4.01}, "one-shot HSE06": {"top": {"ionisation_energy": 7.74, "electron_affinity": 2.55}, "bottom": {"ionisation_energy": 8.36, "electron_affinity": 3.17}, "gap": 5.19}}, "r²SCAN+rVV10_sites": [{"what": "Sc", "depth_under_the_top_layer_A": 0.15, "coordination": 4.2, "bond_A": 1.995, "bader_charge_e": 2.04}, {"what": "Sc", "depth_under_the_top_layer_A": 0.09, "distances_to_those_before_A": [3.69], "coordination": 3.9, "bond_A": 1.974, "bader_charge_e": 2.03}, {"what": "O vacancy", "depth_under_the_top_layer_A": -1.16, "distances_to_those_before_A": [2.42, 2.72]}]}, "in the second layer": {"search": "PET-MAD relaxed 809 starts, of which 102 left the phase, and r²SCAN+rVV10 relaxed 5. Of PET-MAD's starts, 13 came from the forms that like dopants or hosts take. DFT was given 1 of its starts since a like film or a separate search had ended in that form. The others ended +0.08 (out of the phase), +0.15, +0.28 and +0.33 eV from this one.", "r²SCAN+rVV10_change_in_the_bonds_far_from_them_A": 0.02, "that_change_in_each_layer_from_the_top_A": [0.58, 0.39, 0.12, 0.03, 0.01, 0.01], "solution_energy_eV_per_Sc": {"r²SCAN+rVV10": 0.435, "r²SCAN": 0.442, "PBEsol": 0.315, "LDA": 0.272, "one-shot HSE06": 0.393, "methods_agree_on_the_sign": "yes"}, "change_from_the_undoped_film_in_the_top's_vacuum_over_the_bottom's_eV": {"r²SCAN+rVV10": 0.14, "r²SCAN": 0.14, "PBEsol": 0.11, "LDA": 0.11}, "the_film's_own_edges_eV": {"r²SCAN+rVV10": {"top": {"ionisation_energy": 7.54, "electron_affinity": 3.38}, "bottom": {"ionisation_energy": 7.59, "electron_affinity": 3.43}, "gap": 4.15}, "one-shot HSE06": {"top": {"ionisation_energy": 8.31, "electron_affinity": 2.93}, "bottom": {"ionisation_energy": 8.36, "electron_affinity": 2.98}, "gap": 5.38}}, "r²SCAN+rVV10_sites": [{"what": "Sc", "depth_under_the_top_layer_A": 2.62, "coordination": 5.5, "bond_A": 2.112, "bader_charge_e": 2.11}, {"what": "Sc", "depth_under_the_top_layer_A": 2.73, "distances_to_those_before_A": [3.55], "coordination": 5.3, "bond_A": 2.049, "bader_charge_e": 2.07}, {"what": "O vacancy", "depth_under_the_top_layer_A": 1.4, "distances_to_those_before_A": [1.97, 2.42]}]}, "in the middle": {"search": "PET-MAD relaxed 851 starts, of which 412 left the phase, and r²SCAN+rVV10 relaxed 4. Of PET-MAD's starts, 15 came from the forms that like dopants or hosts take. The others ended -0.10 (out of the phase), -0.10 (out of the phase) and +0.16 eV from this one.", "r²SCAN+rVV10_change_in_the_bonds_far_from_them_A": 0.13, "that_change_in_each_layer_from_the_top_A": [0.03, 0.04, 0.11, 0.39, 0.42, 0.34], "solution_energy_eV_per_Sc": {"r²SCAN+rVV10": 0.61, "r²SCAN": 0.585, "PBEsol": 0.511, "LDA": 0.505, "one-shot HSE06": 0.574, "methods_agree_on_the_sign": "yes"}, "change_from_the_undoped_film_in_the_top's_vacuum_over_the_bottom's_eV": {"r²SCAN+rVV10": 0.25, "r²SCAN": 0.25, "PBEsol": 0.22, "LDA": 0.21}, "the_film's_own_edges_eV": {"r²SCAN+rVV10": {"top": {"ionisation_energy": 7.63, "electron_affinity": 3.63}, "bottom": {"ionisation_energy": 7.58, "electron_affinity": 3.58}, "gap": 4.0}, "one-shot HSE06": {"top": {"ionisation_energy": 8.4, "electron_affinity": 3.11}, "bottom": {"ionisation_energy": 8.35, "electron_affinity": 3.05}, "gap": 5.29}}, "r²SCAN+rVV10_sites": [{"what": "Sc", "depth_under_the_top_layer_A": 7.7, "coordination": 5.4, "bond_A": 2.084, "bader_charge_e": 2.09}, {"what": "Sc", "depth_under_the_top_layer_A": 7.71, "distances_to_those_before_A": [4.87], "coordination": 6.3, "bond_A": 2.123, "bader_charge_e": 2.12}, {"what": "O vacancy", "depth_under_the_top_layer_A": 9.01, "distances_to_those_before_A": [2.23, 4.14]}]}}, "r²SCAN+rVV10_structure_with_the_dopants_in_the_top_layer": {"cell_A": [[5.039, 0.0, 0.0], [0.0, 10.123, 0.0], [0.0, 0.0, 29.3]], "fractional_positions": {"O": "0.4660 0.9961 0.7609; 0.9571 0.7694 0.7577; 0.0339 0.2565 0.7555; 0.9278 0.5209 0.7001; 0.9404 0.0203 0.6972; 0.4838 0.7432 0.6875; 0.4961 0.2336 0.6868; 0.4591 0.4866 0.6765; 0.4649 0.9897 0.6702; 0.9749 0.7617 0.6647; 0.9797 0.2622 0.6620; 0.0516 0.5310 0.6098; 0.0529 0.0275 0.6072; 0.5382 0.7353 0.5963; 0.5376 0.2368 0.5954; 0.5325 0.4873 0.5860; 0.5315 0.9877 0.5833; 0.0636 0.2826 0.5699; 0.0630 0.7818 0.5698; 0.9379 0.5363 0.5194; 0.9403 0.0351 0.5182; 0.4630 0.7352 0.5058; 0.4664 0.2358 0.5051; 0.4643 0.4872 0.4956; 0.4662 0.9873 0.4943; 0.9347 0.2849 0.4797; 0.9325 0.7846 0.4794; 0.0556 0.5361 0.4292; 0.0553 0.0357 0.4284; 0.5294 0.7371 0.4163; 0.5301 0.2375 0.4159; 0.5281 0.4885 0.4037; 0.5276 0.9886 0.4031; 0.0590 0.2832 0.3899; 0.0588 0.7830 0.3897; 0.9493 0.5293 0.3379; 0.9503 0.0288 0.3374; 0.4773 0.7365 0.3281; 0.4779 0.2366 0.3279; 0.4745 0.4874 0.3090; 0.4752 0.9874 0.3085; 0.9558 0.2707 0.3001; 0.9549 0.7709 0.2999; 0.9941 0.5021 0.2448; 0.9945 0.0023 0.2444; 0.4891 0.7335 0.2392; 0.4901 0.2342 0.2391", "Zr": "0.2452 0.1198 0.7245; 0.7046 0.8803 0.7241; 0.2757 0.3649 0.6310; 0.2662 0.8599 0.6287; 0.7380 0.3608 0.5399; 0.7363 0.8604 0.5393; 0.2624 0.3620 0.4498; 0.2609 0.8619 0.4496; 0.7371 0.3633 0.3596; 0.7373 0.8633 0.3594; 0.2516 0.3631 0.2698; 0.2510 0.8632 0.2697", "Sc": "0.1654 0.6599 0.7170; 0.7862 0.3480 0.7149", "Hf": "0.7223 0.6054 0.6428; 0.7337 0.1081 0.6383; 0.2629 0.6091 0.5510; 0.2626 0.1111 0.5496; 0.7300 0.6115 0.4604; 0.7316 0.1118 0.4598; 0.2606 0.6139 0.3697; 0.2603 0.1140 0.3693; 0.7359 0.6184 0.2774; 0.7367 0.1184 0.2771"}}, "notes_on_the_results": {"doubts": ["PET-MAD hasn't shown that the film with the dopants in the second layer returns to its phase with the host's own atoms put back, so its values may include a lasting rearrangement of the host.", "The film with the dopants in the middle is only metastable. Another, in which the bonds far from them change by 0.24 Å, lies 0.10 eV a cell lower in r²SCAN+rVV10. No barrier towards the lower film was calculated, so this one may only rest on a shoulder on the way there.", "With the dopants in the middle, the bonds of a face's layer change by 0.34 Å, though the film passes our mark, so the values that count from it include that rearrangement.", "The undoped film may have such a lower form too, whether or not its own record has found one, so this doesn't show that the dopants cause it."]}, "run_times": ["a crystal's r²SCAN+rVV10 relaxation in VASP, with steps from PET-MAD, 3 runs (12 to 40 atoms): 281 to 2,091 s each on 16 vCPUs (AMD EPYC, Intel Xeon).", "a search of the faces with the learned potential PET-MAD, 4 runs (36 to 72 atoms): 195 to 496 s each on 16 vCPUs (AMD EPYC, Intel Xeon).", "a film's r²SCAN+rVV10 relaxation in VASP, with steps from PET-MAD, 17 runs (36 to 72 atoms): 639 to 2,247 s each on 16 vCPUs (AMD EPYC, Intel Xeon).", "a search of the dopants' sites with the learned potential PET-MAD, 12 runs (71 atoms): 356 to 729 s each on 32 vCPUs (AMD EPYC, Intel Xeon).", "a search of the dopants' sites with the learned potential PET-MAD, 8 runs (71 atoms): 21 to 163 s each on 8 vCPUs (AMD EPYC, Intel Xeon).", "a film's single points in VASP, in r²SCAN+rVV10, r²SCAN, PBEsol and the LDA, with Bader's charges by critic2, 4 runs (71 to 72 atoms): 1,467 to 2,557 s each on 16 vCPUs (AMD EPYC).", "a film's one-shot HSE06 single point in VASP, after one in r²SCAN+rVV10, 4 runs (71 to 72 atoms): 893 to 1,766 s each on 16 vCPUs (AMD EPYC, Intel Xeon).", "a crystal's single points in VASP, in r²SCAN+rVV10, r²SCAN, PBEsol and the LDA, with Bader's charges by critic2 (24 atoms): 302 s on 8 vCPUs (AMD EPYC).", "a crystal's one-shot HSE06 single point in VASP, after one in r²SCAN+rVV10, 2 runs (24 to 40 atoms): 170 to 729 s each on 16 vCPUs (AMD EPYC).", "a crystal's single points in VASP, in r²SCAN+rVV10, r²SCAN, PBEsol and the LDA, with Bader's charges by critic2, 2 runs (12 to 40 atoms): 176 to 1,396 s each on 16 vCPUs (AMD EPYC).", "a crystal's one-shot HSE06 single point in VASP, after one in r²SCAN+rVV10 (12 atoms): 135 s on 8 vCPUs (AMD EPYC)."]}